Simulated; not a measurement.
{"formula": "Ag2ZnO4", "space_group": "I4_1/a", "property": "point defect", "of": {"defect": "O vacancy"}, "method": {"name": "r²SCAN supercell at one k-point, searched from several starting structures in PBEsol, corrected for its size, and set against HSE06's band edges", "program": "VASP 6.6.1, with our DFT code for the band edges and the permittivity, and pydefect 0.10.1 for the correction", "known_error": "Seven anion vacancies' levels were 0.6 eV from measured ones on average; formation energies were 0.5 eV off for Schottky and Frenkel pairs, nearly all in halides, and a like calculation of neutral oxygen vacancies was 0.8 eV off."}, "notes": ["The remaining notes are on the crystal's structure and ground state.", "The gap of an oxide of Zn, Cd, In or tetravalent Sn in r²SCAN is often half the real one."], "caution": "Some of these results are doubtful; see the notes after them.", "values": {"host_band_gap_eV": 2.18, "stable_charges": [1, 0, -1, -2], "further_charges_may_be_stable": true, "transition_levels": [{"charges": "+1/0", "above_valence_band_eV": 1.1, "below_conduction_band_eV": 1.08}, {"charges": "0/-1", "above_valence_band_eV": 1.52, "below_conduction_band_eV": 0.66}, {"charges": "-1/-2", "above_valence_band_eV": 1.88, "below_conduction_band_eV": 0.3}], "formation_energy_with_fermi_level_at_valence_band_top_eV": {"+1": -0.35, "0": 0.75, "-1": 2.27, "-2": 4.14}, "formation_energy_with_fermi_level_in_mid_gap_eV": 0.74, "growth_for_these_energies": {"chemical_potentials_from_elements_at_0_K_eV": {"O": 0.0}, "in_equilibrium_with": ["the phases into which the crystal would decompose, in its place"]}, "unpaired_electrons": {"+1": 1, "0": 0, "-1": 1, "-2": 0}, "capture_of_a_carrier": {"charge_before": 0, "captures": "hole", "zero_phonon_line_eV": 1.1, "relaxation_energy_eV": 0.25, "mean_phonon_energy_meV": 21, "huang_rhys_factor": null, "classical_barrier_to_nonradiative_capture_eV": 0.73, "emission_peak_if_radiative_eV": 0.85, "emission_width_at_300_K_eV": 0.27}}, "structure": {"origin_choice": 2, "cell": {"a": 5.584, "c": 10.382}, "sites": [["Ag", "8c", 0, 0, 0], ["Zn", "4b", 0, 0.25, 0.625], ["O", "16f", 0.1885, 0.0622, 0.8381]], "relaxed_in": "r²SCAN", "starting_structure": "a guess, made by putting other elements into a structure that a learned potential had relaxed, and scaling its cell"}, "ground_state": {"method": "r²SCAN", "program": "our DFT code", "energy_above_hull_meV_per_atom": 115, "magnetic_order": "none"}, "notes_on_the_results": {"notes": ["The perfect crystal gains by a distortion that a defect or a carrier set off in another calculation, so it is probably unstable at 0 K, and these numbers are for the undistorted form.", "Charges from +2 to −2 were calculated, in a supercell of 70 atoms whose images lie 10.2 Å apart. There, at one mean-value k-point, away from Γ, VASP relaxed 13 defect structures with PBEsol, and then, with r²SCAN, the best at each charge that the defect held. A relaxation stops, often at its first step in the second functional, once it is predicted to gain under 4 meV more in the first or 8 meV in the second, and that gain is counted. One that runs out of steps may have up to 50 meV left. The size correction (after Kumagai and Oba) uses a static permittivity taken as 14 to 140 by axis. In our DFT code's perturbation theory with r²SCAN a polar vibration is imaginary, at 34i cm⁻¹, so the crystal has no static permittivity of its own, and that vibration is taken as real and very soft.", "Aligned by the mean electrostatic potential, HSE06's valence-band top lies 0.92 eV below r²SCAN's, and its conduction-band bottom 0.24 eV above r²SCAN's, whose gap is 1.03 eV with the supercell's settings. Unless it is said below, a deep level stays put while those edges move, so its depth changes by that edge's shift.", "It isn't clear whether one of its orbitals shifts with a band edge from r²SCAN to HSE06, which leaves its level (+2/+1) unsettled.", "At a charge of +2, its 2 nearest Ag (at first 2.01 Å away) move by under 0.05 Å on average, and its nearest Zn (at first 2.07 Å away) moves about 0.4 Å outwards. At a charge of +1, with one unpaired electron and 52% of the atoms' spin on two O and one Ag, its 2 nearest Ag (at first 2.01 Å away) move about 0.05 Å inwards, and its nearest Zn (at first 2.07 Å away) moves about 0.35 Å outwards. At a charge of 0, its 2 nearest Ag (at first 2.01 Å away) move about 0.2 Å inwards, and its nearest Zn (at first 2.07 Å away) moves about 0.35 Å outwards. At a charge of −1, with one unpaired electron and 68% of the atoms' spin on two Ag and three O, its 2 nearest Ag (at first 2.01 Å away) move about 0.25 Å inwards, and its nearest Zn (at first 2.07 Å away) moves about 0.35 Å outwards. At a charge of −2, its 2 nearest Ag (at first 2.01 Å away) move by 0.1 to 0.4 Å inwards, and its nearest Zn (at first 2.07 Å away) moves about 0.35 Å outwards.", "By these energies the crystal can't form from O₂ at 1000 K and 1 bar (−1.10 eV for O), so, of the growths that its competing phases allow, the one that needs the least of that gas is taken, whether or not it is the best. These energies put the crystal 111 meV per atom above its competing phases of other formulas, so it is taken as level with them, which narrows the chemical potentials' range or fixes them.", "At a charge of 0 the defect can capture a hole from the valence-band top, which frees 1.10 eV. The atoms then move, by 11.6 amu^½ Å in mass-weighted distance, and give 0.25 eV to phonons, so the emission peaks at 0.85 eV. Of that relaxation, 0.17 eV is the correction for the cell's size, mostly for the ions' polarisation beyond it. The motion and its forces are only those within the cell. By the forces that set off that motion, the phonons' mean energy is 21 meV, and so the Huang–Rhys factor is 12. That makes the band 0.17 eV wide at half its height in the cold, and 0.27 eV at 300 K. The two states' parabolas cross 0.73 eV up, which is the classical barrier to capture without light. Any error in HSE06's gap passes into these energies. Stiff modes rule the phonons' mean energy, and far softer ones the atoms' motion, so that Huang–Rhys factor can't be trusted. In our tests in GaN, this method's emission peaks were 0.15 to 0.9 eV too low.", "The energy at a charge of +2 turns on whether one of its orbitals shifts with a band edge from r²SCAN to HSE06, so neither that nor its levels are settled. Whether a charge more positive than +1 is stable isn't known, since that turns on an energy that this method can't give.", "These numbers aren't settled, and are only for information. With the Fermi level at the valence-band top, the formation energy came out at −1.36 eV at a charge of +2. Counted from the valence-band top, the runs put the level (+2/+1) at 1.01 eV.", "With the Fermi level less than 0.35 eV above the valence-band top, or less than 0.11 eV below the conduction-band bottom, its energy is below zero, so it would form until it had pushed the Fermi level back. No growth is in equilibrium with so unstable a crystal. Its own atoms' chemical potentials are on average 0.11 eV higher than those that are used, and one element's may be many times that, which would shift the formation energies, but not the levels."]}, "run_times": {"this_property": ["Our DFT code, r²SCAN single point (14 atoms, 4×4×4 k-mesh): 7 s on 4 vCPUs (AMD EPYC).", "Our DFT code, HSE06 single point with band energies (14 atoms, 5×5×5 k-mesh, bands at 3 k-points): 66 s on 16 vCPUs (AMD EPYC).", "Our DFT code, r²SCAN single point with band energies (14 atoms, 128 k-points, bands at 4 k-points): 10 s on 4 vCPUs (AMD EPYC).", "Our DFT code, r²SCAN DFPT Γ-point phonons, permittivity and Born charges with their ground state (14 atoms, 128 k-points, further k-points of its own for the field's response): 42 s on 16 vCPUs (AMD EPYC).", "Our DFT code, r²SCAN DFPT Γ-point phonons with their ground state (14 atoms, 600 k-points): 2.2 min on 16 vCPUs (AMD EPYC).", "pydefect, finite-size charge corrections, 16 runs: 2 to 4 s each on 4 vCPUs, summing to 50 s.", "Its runs, timed or not, include those on the perfect crystal, and any on an element, but not those behind its hull of competing phases."]}}